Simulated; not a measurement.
{"formula": "Ca2AlGeP", "space_group": "P2_1/m", "property": "Bader charges", "method": {"name": "r²SCAN, with Bader's analysis of the density", "program": "our DFT code", "known_error": "In our tests on over 100 crystals, our DFT code's and VASP's mean charges of an element differed by 0.01 e in the median, and by about 0.3 e at most, in perchlorates, where our DFT code's match a calculation with all the electrons."}, "notes": ["Sites are numbered by element in the order of the structure's list, and are given only where an element's atoms differ by 0.05 e or more.", "A Bader charge is not an oxidation state: in a salt it's usually smaller, and in an alloy it also counts how the atoms share the space.", "Our own script averages the atoms' charges, and gives any maximum of the density on a bond between two like atoms of a non-metal or metalloid to those atoms."], "caution": "The crystal's structure or ground state is in some doubt; see the notes after the results.", "structure": {"cell": {"a": 6.63, "b": 4.219, "c": 8.521, "beta": 94.52}, "sites": [["Ca", "2e", 0.1444, 0.25, 0.3533], ["Ca", "2e", 0.2387, 0.25, 0.915], ["Al", "2e", 0.5215, 0.25, 0.636], ["Ge", "2e", 0.699, 0.25, 0.3742], ["P", "2e", 0.7692, 0.25, 0.8594]], "relaxed_in": "r²SCAN", "starting_structure": "a calculated one from the Alexandria database"}, "values": {"mean_charges_e": {"Ca": 1.42, "Al": 1.69, "Ge": -2.41, "P": -2.12}, "charges_of_unlike_sites_e": {"Ca1": 1.39, "Ca2": 1.45}, "mean_basin_volumes_Å3": {"Ca": 14.9, "Al": 8.9, "Ge": 40.6, "P": 39.5}}, "ground_state": {"method": "r²SCAN", "program": "our DFT code", "energy_above_hull_meV_per_atom": 36, "magnetic_order": "none"}, "notes_on_the_results": {"notes": ["The remaining notes are on the crystal's structure and ground state.", "In r²SCAN, a gap as narrow as this crystal's is often half the real one, or less."]}, "run_times": {"this_property": ["Our DFT code, r²SCAN single point with Bader charges (10 atoms, 168 k-points): 15 s on 4 vCPUs (AMD EPYC)."]}}